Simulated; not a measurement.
{"formula": "LaSi3N5", "space_group": "P2_12_12_1", "property": "orbital make-up of the electronic states", "method": {"name": "r²SCAN, with Löwdin's projections of the states", "program": "our DFT code", "known_error": "In our tests on 61 crystals, our DFT code and VASP agreed within 0.05 eV on a centre and 1 point on a share nine times in ten, but another choice of orbitals often changes a share by 10 to 60% of itself, and typically moves a centre by 0.1 eV, or by 0.3 for an early metal's d and 0.7 for a metal's p."}, "notes": ["Our DFT code projects the states on free atoms' orbitals, made orthogonal by Löwdin's method, and our own script averages over energy, so counts and shares are approximate.", "A shell's centre is the mean energy of the middle 80% of its filled states, over all its element's atoms, and its marks are the means around their 10% and 90% points. Its count includes its share of the bonds, so a formally empty shell has one too.", "What a shell has below the lowest energy that is counted, as in the 2s bands of N, O and F, is left out, so its count can be short.", "Energies are from the valence-band top, and states are counted down to −12 eV. A shell may have gaps between its marks, so its centre is a mean and needn't be a level. Weight in a distant band can pull a mark far out, and the centre too.", "The shares of the highest filled and the lowest empty state are means over any states that are degenerate with them. Those within 0.3 eV can differ, since a flatter band nearby can outweigh that state.", "The rest of the states lies in shells that aren't named, such as most elements' outer s, or in no orbital, as between the atoms. Most metals' empty p shells aren't projected on, so their neighbours' counts and shares take in part of that weight.", "The d shell of La is wide enough to take in part of the neighbours' states, so its weight in the filled states can be too high.", "The f shell of La is empty in the free atom, so its count is mixed in from other states, and its weight in the filled states depends much on the projection.", "r²SCAN puts the empty f levels of La too low, so their share of the lowest empty states can be too high.", "The remaining notes are on the crystal's structure and ground state.", "The gap in r²SCAN is typically 20 to 30% too narrow, by our tests."], "structure": {"cell": {"a": 4.813, "b": 7.849, "c": 11.308}, "sites": [["La", "4a", 0.0033, 0.0592, 0.1686], ["Si", "4a", 0.0092, 0.1624, 0.8404], ["Si", "4a", 0.0194, 0.2935, 0.5834], ["Si", "4a", 0.0184, 0.4676, 0.0414], ["N", "4a", 0.0387, 0.3421, 0.9218], ["N", "4a", 0.158, 0.2071, 0.7068], ["N", "4a", 0.1673, 0.3896, 0.1667], ["N", "4a", 0.1793, 0.9826, 0.9081], ["N", "4a", 0.1963, 0.6517, 0.9924]], "relaxed_in": "r²SCAN", "starting_structure": "a calculated one from the Materials Project"}, "values": {"filled_shells": {"La 5d": {"electrons_per_atom": 1.2, "centre_eV": -2.33, "lower_mark_eV": -5.5, "upper_mark_eV": -0.7}, "La 4f": {"electrons_per_atom": 0.2, "centre_eV": -1.58, "lower_mark_eV": -4.6, "upper_mark_eV": -0.3}, "Si 3p": {"electrons_per_atom": 1.1, "centre_eV": -4.88, "lower_mark_eV": -7.3, "upper_mark_eV": -2.2}, "N 2p": {"electrons_per_atom": 4.5, "centre_eV": -3.13, "lower_mark_eV": -7.1, "upper_mark_eV": -0.7}}, "shares_within_0.3_eV_of_the_valence_band_top_percent": {"N 2p": 87, "La 5d": 5, "La 4f": 2, "Si 3p": 2, "the rest": 4}, "shares_within_0.3_eV_of_the_conduction_band_bottom_percent": {"La 4f": 68, "La 5d": 17, "Si 3p": 6, "N 2p": 3, "the rest": 6}, "shares_of_the_highest_filled_state_percent": {"N 2p": 88, "La 5d": 4, "La 4f": 4, "Si 3p": 1, "the rest": 3}, "shares_of_the_lowest_empty_state_percent": {"La 4f": 51, "La 5d": 24, "Si 3p": 11, "N 2p": 4, "the rest": 10}}, "ground_state": {"method": "r²SCAN", "program": "our DFT code", "energy_above_hull_meV_per_atom": 0, "magnetic_order": "none"}, "run_times": {"this_property": ["Our DFT code, r²SCAN single point with density of states (36 atoms, 60 k-points, 420-point k-mesh for the density of states): 77 s on 16 vCPUs (AMD EPYC)."]}}